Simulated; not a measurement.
{"formula": "TaRh3", "space_group": "Pm-3m", "property": "thermal expansion", "method": {"name": "the quasi-harmonic approximation to first order (Grüneisen's relation), by finite displacements in r²SCAN", "program": "The DFT code for the forces and stresses, with our own scripts for the phonons and their sums", "known_error": "In our test of r²SCAN on 24 metals, mostly elements, the mean coefficient near 300 K was typically 10% from the measured one, and nine in ten were within 27%."}, "notes": ["The phonons are frozen waves at 3 special wavevectors, in supercells of up to 16 atoms, with the crystal pulled and pushed by up to 0.8%.", "The modes and the stiffness are kept as at 0 K, so above 300 K a real crystal's coefficient usually rises further than these do.", "The full quasi-harmonic approximation, which lets the crystal soften as it swells and here, as a simplification, takes each frequency as a straight line in the strain, is no surer than the first order.", "In our test, a finer set of wavevectors typically moved the Grüneisen parameter of a group of modes by under 0.1, but by up to 0.4, and its mean frequency by up to 6%.", "The listed modes are at the volume of 0 K, and their Grüneisen parameters are for pressure from all sides. A single mode's is less sure than a group's, above all at a low frequency.", "Left out are defects, melting and other changes of phase, and any anharmonicity beyond the modes' shift with strain.", "A mean coefficient is over the directions, and at one temperature unless a range is named. The bulk moduli are Reuss's bound. Those at 0 and 300 K are the static lattice's at those temperatures' volumes, so they have only the softening that comes from swelling. The modes are grouped by frequency, and their Grüneisen parameters are weighted by heat capacity. Those, the thermal pressures and any compliances are at the volume of 0 K with zero-point motion, and the mean coefficient is the thermal pressure over three times the modulus there.", "Wavevectors q are in the reciprocal axes of the conventional cell.", "The values leave out spin–orbit coupling."], "structure": {"cell": {"a": 3.864}, "sites": [["Ta", "1a", 0, 0, 0], ["Rh", "3c", 0, 0.5, 0.5]], "relaxed_in": "r²SCAN", "starting_structure": "a measured one from the Crystallography Open Database"}, "values": {"mean_linear_expansion_at_300_K_1e-6_per_K": 7.5, "mean_linear_expansion_by_temperature_1e-6_per_K": {"100 K": 5.0, "200 K": 7.0, "300 K": 7.5, "400 K": 7.7, "500 K": 7.8, "700 K": 7.9, "1000 K": 8.1, "1300 K": 8.2}, "mean_linear_expansion_from_300_to_1000_K_1e-6_per_K": 7.9, "fully_quasi_harmonic_expansion_at_300_K_1e-6_per_K": 7.8, "electrons_part_of_expansion_1e-6_per_K": 0.1, "mean_gruneisen_parameter_at_300_K": 2.3, "mean_frequency_by_third_of_the_modes_cm-1": {"lowest": 116, "middle": 163, "highest": 217}, "gruneisen_parameter_by_third_of_the_modes": {"lowest": 2.2, "middle": 2.4, "highest": 2.4}, "part_of_mean_expansion_by_third_of_the_modes_1e-6_per_K": {"lowest": 2.4, "middle": 2.6, "highest": 2.4}, "thermal_pressure_at_300_K_MPa_per_K": 6.3, "zero_point_swelling_percent_of_volume": 0.28, "volume_at_300_K_Å3_per_atom": 14.53, "density_at_300_K_g_per_cm3": 13.99, "static_bulk_modulus_GPa": 285, "bulk_modulus_at_0_K_GPa": 282, "bulk_modulus_at_300_K_GPa": 277, "heat_capacity_at_constant_pressure_at_300_K_J_per_K_mol_atoms": 24.3, "specific_heat_at_300_K_J_per_g_K": 0.199, "electrons_part_of_heat_capacity_J_per_K_mol_atoms": 0.4, "calculated_wavevectors": [{"at": "q = (1/4, 0, 0)", "percent_of_zone": 25.0, "modes_as_cm-1_and_gruneisen_parameter": [[76, 1.8], [76, 1.8], [112, 1.9], [131, 3.2], [131, 3.2], [160, 2.3], [173, 2.59], [173, 2.59], [181, 2.43], [227, 2.32], [227, 2.32], [233, 2.2]]}, {"at": "q = (1/2, 1/4, 0)", "percent_of_zone": 50.0, "modes_as_cm-1_and_gruneisen_parameter": [[115, 1.8], [125, 2.1], [135, 1.6], [149, 2.7], [157, 2.2], [161, 2.2], [167, 2.9], [181, 2.72], [199, 2.11], [212, 2.35], [215, 2.21], [241, 2.09]]}, {"at": "q = (1/2, 1/2, 1/4)", "percent_of_zone": 25.0, "modes_as_cm-1_and_gruneisen_parameter": [[103, 2.3], [103, 2.3], [109, 2.4], [126, 2.4], [145, 2.5], [145, 2.5], [159, 1.4], [173, 1.69], [198, 2.96], [198, 2.96], [218, 2.64], [260, 2.2]]}]}, "measured": ["Measured: volume 14.38 Å³/atom (diffraction)."], "ground_state": {"method": "r²SCAN", "program": "dft", "energy_above_hull_meV_per_atom": 0, "magnetic_order": "none"}, "notes_on_the_results": {"notes": ["The wavevectors were chosen by the learned potentials PET-OMAD and PET-MAD, which give 7.9 and 9.1 × 10⁻⁶/K for the mean coefficient, on structures that the potentials relaxed and DFT didn't. In our tests such a set typically missed a denser one's mean coefficient by 1%, and one time in ten by 4%.", "No mode at these wavevectors has a negative Grüneisen parameter.", "In DFT the crystal has no imaginary mode at the wavevectors that were calculated for these numbers, near the volume that zero-point motion gives it. The electrons are smeared by 0.25 eV, which can hide an instability that comes from states near the Fermi level. The crystal is stable throughout the zone in the learned potentials PET-OMAD, PET-MAD and PET-OMat, on structures that the potentials relaxed and DFT didn't.", "A separate calculation of its harmonic spectrum, by frozen waves, found no imaginary mode at its own wavevectors."]}, "run_times": {"this_property": ["The learned potential PET-OMAD, relaxation, and quasi-harmonic phonons in supercells (4-atom unit cell): 32 s on 4 vCPUs (Intel Xeon).", "The learned potential PET-MAD, relaxation, and quasi-harmonic phonons in supercells (4-atom unit cell): 49 s on 4 vCPUs (Intel Xeon).", "The learned potential PET-OMat, relaxation, and quasi-harmonic phonons in supercells (4-atom unit cell): 31 s on 4 vCPUs (Intel Xeon).", "r²SCAN single point, 6 runs (4 atoms, 2,916 k-points): 6 to 8 s each on 4 vCPUs (AMD EPYC), summing to 40 s.", "r²SCAN single point, 12 runs (16 atoms): from 17 s (140 k-points) to 21 s (144 k-points) on 16 vCPUs (AMD EPYC), summing to 3.8 min.", "Together these used 71 vCPU-minutes."]}}